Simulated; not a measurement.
{"molecule": "ZrCl4(py)", "what": "The cross section and rate for the ionisation of tetrachloro(pyridine)zirconium by electrons, with its polarisability, in the gas", "formula": "C5H5Cl4NZr", "ligands": {"py": "pyridine"}, "about": "Each species is calculated as one molecule in vacuum, in its lowest form found. Molecules are chosen to fill series, and some have never been made.", "series": ["The ions of MCl4(py), in the gas", "The ions of ZrCl4L (L neutral), in the gas"], "method": {"structure": "The lowest form found of the neutral, a singlet, from starts that the learned potential OrbMol-v2 proposed. It was relaxed in ωB97X-D3(BJ), in PySCF.", "cross_section": "The binary-encounter-Bethe (BEB) model of Kim and Rudd (Phys. Rev. A 50, 3954), a formula with no fitted constant, on the binding and kinetic energies of Hartree–Fock orbitals from PySCF 2.15.1. Those are in def2-TZVP. The level with the largest share (98%) of the orbital that ωB97X-D3(BJ)'s ion lacks is moved to ωB97M-V's vertical ionisation energy, as is any that lies above that, and the others keep Hartree–Fock's energies, which are often too deep. The rates depend strongly on those levels, so they're rougher than the peak. It's the total over all the ions that a collision gives, but leaves out excitation followed by autoionisation. Orbitals of like energies are listed together. Atoms beyond Ne have that basis uncontracted, and SBKJC core potentials, after Huo and Kim (Chem. Phys. Lett. 319, 576). Ionisation from those cores is left out.", "on_G₀W₀'s_levels": "The same sum, on ωB97X-D3(BJ)'s orbitals in that basis, with their binding energies from PySCF's G₀W₀ (density-fitted, by analytic continuation), and with no level moved. Each estimates a band of the photoelectron spectrum, without spin–orbit coupling, though beyond about 20 eV a real band often breaks up into satellites. Levels that DFT puts deeper than 40 eV only keep DFT's energies, and are marked so. A level's make-up is Löwdin's, in the free atoms' orbitals.", "dipole_and_polarisability": "ωB97M-V without its VV10 term, in PySCF, with all electrons in x2c-TZVPPall and diffuse functions. The polarisability is the electronic part alone, from the dipole in small static fields."}, "checks_against_measurements": ["On 1 measured peak cross section of a transition metal's compound, BEB on Hartree–Fock's levels is off by 0.30 Å² (2.0%), but that is too few to judge. BEB on G₀W₀'s levels is off by 9.7%.", "The rates, and the cross sections away from the peak, aren't checked.", "On 23 measured first photoelectron bands of transition metals' compounds (mostly closed shells), G₀W₀ is off by a mean of 0.25 eV (2.6%) and at most 0.7 eV, which passes the limit of 5% that was set beforehand. Their deeper levels aren't checked.", "On 16 measured polarisabilities (of hydrides, halides, three metallocenes and OsO4), ωB97M-V is off by a mean of 0.31 Å³ (3.6%), which passes the limit of 6% that was set beforehand, as do its trends. It had no case like this one, so this counts as unchecked."], "vertical_ionisation_energy_eV": {"ωB97M-V": 10.46, "PBE0-D3(BJ)": 9.97, "r²SCAN-D4": 9.65, "B2GP-PLYP-D3(BJ)": 10.55}, "Hartree–Fock_orbitals_[binding_eV,kinetic_eV,electrons]": [[10.6, 28.9, 2, "moved to the ionisation energy"], [11.6, 29.7, 2], [11.9, 25.4, 4], [12.3, 28.1, 2], [12.4, 23.1, 2], [12.9, 23.1, 4], [13.2, 29.1, 2], [13.4, 22.1, 4], [13.9, 25.6, 4], [14.3, 30.7, 4], [15.4, 37.9, 2], [16.4, 29.0, 2], [17.3, 37.0, 2], [17.5, 32.9, 2], [18.8, 34.8, 2], [19.3, 42.3, 2], [21.0, 27.5, 2], [24.6, 42.2, 4], [28.7, 16.3, 4], [28.9, 17.8, 2], [29.3, 15.0, 2], [29.4, 42.5, 2], [30.9, 44.2, 2], [35.9, 49.4, 2], [43.7, 40.5, 6], [71.1, 27.9, 2], [307.6, 435.9, 10], [425.5, 601.9, 2]], "BEB_cross_section_Å²": {"12 eV": 0.259, "15 eV": 2.97, "20 eV": 9.06, "30 eV": 17.6, "50 eV": 24.9, "70 eV": 26.6, "100 eV": 25.9, "200 eV": 20.6, "500 eV": 12.0, "1000 eV": 7.29}, "its_peak": {"eV": 75, "Å²": 26.6}, "BEB_rate_coefficient_for_Maxwellian_electrons_m³_per_s": {"kT = 2 eV": {"value": 4e-16, "with_the_methods'_highest_and_lowest_ionisation_energies": [3.9e-16, 4.6e-16]}, "kT = 3 eV": {"value": 4.1e-15, "with_the_methods'_highest_and_lowest_ionisation_energies": [4e-15, 4.4e-15]}, "kT = 5 eV": {"value": 3.1e-14, "with_the_methods'_highest_and_lowest_ionisation_energies": [3.1e-14, 3.2e-14]}, "kT = 10 eV": {"value": 1.7e-13, "with_the_methods'_highest_and_lowest_ionisation_energies": [1.7e-13, 1.8e-13]}}, "on_G₀W₀'s_levels": {"G₀W₀_levels_[binding_eV,kinetic_eV,electrons,make-up]": [[10.6, 29.4, 2, "57% C 2p, 40% Cl 3p"], [10.9, 26.1, 4, "76% Cl 3p, 20% C 2p"], [11.3, 31.4, 2, "76% Cl 3p"], [11.4, 31.4, 2, "40% C 2p, 37% Cl 3p"], [11.5, 23.5, 2, "99% Cl 3p"], [11.9, 24.4, 4, "87% Cl 3p"], [12.0, 29.5, 2, "74% Cl 3p"], [12.3, 23.0, 4, "72% Cl 3p"], [12.7, 26.4, 4, "76% Cl 3p"], [12.9, 33.3, 2, "43% Cl 3p"], [13.1, 24.8, 2, "81% Cl 3p"], [14.1, 38.3, 2, "59% C 2p, 28% H 1s"], [15.0, 30.9, 2, "58% C 2p, 33% N 2p"], [15.4, 37.0, 2, "48% C 2p, 24% N 2p"], [15.9, 33.5, 2, "70% C 2p, 24% H 1s"], [17.2, 35.6, 2, "41% C 2p, 37% H 1s"], [17.3, 42.6, 2, "74% C 2p"], [18.8, 27.6, 2, "53% C 2p, 24% H 1s"], [21.6, 43.0, 4, "42% C 2p, 29% C 2s"], [23.8, 16.3, 4, "91% Cl 3s"], [24.0, 18.4, 2, "86% Cl 3s"], [24.3, 15.1, 2, "85% Cl 3s"], [25.3, 42.9, 2, "55% C 2s"], [26.3, 45.3, 2, "55% C 2s, 26% C 2p"], [30.3, 50.0, 2, "38% N 2s, 33% C 2s"], [38.3, 40.4, 6, "97% Zr 4p"], [62.5, 27.9, 2, "98% Zr 4s", "DFT's"], [281.4, 435.4, 10, "99% C 1s", "DFT's"], [394.1, 601.3, 2, "100% N 1s", "DFT's"]], "BEB_cross_section_Å²": {"12 eV": 0.631, "15 eV": 4.75, "20 eV": 11.9, "30 eV": 21.8, "50 eV": 29.5, "70 eV": 31.0, "100 eV": 29.9, "200 eV": 23.4, "500 eV": 13.5, "1000 eV": 8.16}, "its_peak": {"eV": 71, "Å²": 31.0}, "BEB_rate_coefficient_for_Maxwellian_electrons_m³_per_s": {"kT = 2 eV": 6.3e-16, "kT = 3 eV": 5.9e-15, "kT = 5 eV": 4.1e-14, "kT = 10 eV": 2.2e-13}, "agreement": "Its first level, at 10.60 eV, is 1% above ωB97M-V's vertical ionisation energy without its spin–orbit shift. Its peak is 16% above that on Hartree–Fock's levels, and its rate at kT = 3 eV is 46% above theirs."}, "in_ωB97M-V": {"dipole_moment_D": 7.88, "mean_polarisability_Å³": 24.0}, "atoms_in_ωB97X-D3(BJ)_Å": "Zr 0.000 0.000 0.000; Cl -1.238 1.165 -1.609; Cl 1.253 -1.315 -1.489; Cl 1.056 1.865 0.961; Cl -1.842 -0.966 1.100; C 0.874 -1.926 2.663; C 1.708 -2.561 3.580; C 3.087 -2.418 3.446; C 3.580 -1.641 2.397; C 2.677 -1.043 1.529; N 1.347 -1.182 1.655; H -0.211 -2.012 2.730; H 1.271 -3.158 4.383; H 3.770 -2.905 4.148; H 4.652 -1.497 2.247; H 3.026 -0.428 0.697", "run_times": ["ωB97X-D3(BJ) relaxations of a neutral species, with its vibrations, and its single points in four functionals and with spin–orbit coupling, and its ions at that structure, its Hartree–Fock orbitals and its dipole in small fields, in PySCF (16 atoms): 894 s on 16 vCPUs (AMD EPYC).", "ωB97X-D3(BJ) single points of a neutral and its cation, with the neutral's Hartree–Fock orbitals and G0W0 levels, in PySCF (16 atoms): 399 s on 16 vCPUs (Intel Xeon)."]}